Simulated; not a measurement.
{"formula": "K4AgCu3F12", "space_group": "I4/mmm", "property": "a calculation that gave no result", "of": {"calculation": "a fit to the energies of spin orders", "settings": {"transition": "Néel"}}, "method": {"name": "a fit to the energies of spin orders, for the crystal as relaxed in r²SCAN+U (U = 3 eV on Cu)", "program": "The DFT code for the ground state"}, "notes": ["The remaining notes are on the crystal's structure and ground state.", "r²SCAN+U can choose the wrong magnetic order, or give one to a crystal that really has none.", "Where Cu is beyond divalent, the gap and the moments can be false: r²SCAN with a U gave both to LaCuO₃, whose films are paramagnetic metals (Wang et al., arXiv:2504.07369, 2025).", "With a U, an order of the d orbitals can distort a crystal far more than it really does."], "caution": "The crystal's structure or ground state is in some doubt; see the notes after the results.", "structure": {"cell": {"a": 8.259, "c": 8.189}, "sites": [["K", "8f", 0.25, 0.25, 0.25], ["Ag", "2a", 0, 0, 0], ["Cu", "2b", 0, 0, 0.5], ["Cu", "4c", 0, 0.5, 0], ["F", "4d", 0, 0.5, 0.25], ["F", "4e", 0, 0, 0.2489], ["F", "8i", 0.2748, 0, 0], ["F", "8j", 0.2655, 0.5, 0]], "relaxed_in": "r²SCAN+U (U = 3 eV on Cu)", "starting_structure": "a calculated one from the Alexandria database"}, "ground_state": {"method": "r²SCAN+U", "program": "dft", "energy_above_hull_meV_per_atom": 13, "magnetic_order": "antiferromagnetic"}, "notes_on_the_results": {"notes": ["The calculation in r²SCAN+U (U = 3 eV on Cu) gave no ordering temperature. The couplings were to be fitted to the energies of collinear orders. 11 runs were made, in cells of up to 40 atoms, of which 3 are left out, for moments that changed their sizes or directions. The k-meshes have 36 points. That leaves too few to fix the couplings, so there are no values. Spins that turn over or change size with their order don't follow a Heisenberg model.", "The remaining notes are on the crystal's structure and ground state.", "The crystal's relaxation began in space group Im-3m with 20 atoms in the primitive cell, and didn't keep that symmetry.", "The crystal has moments on Ag, which has no U, and in our tests on such compounds the gap in r²SCAN+U was typically a third of HSE06's."]}, "run_times": {"this_calculation": ["r²SCAN+U single point, 11 runs (40 atoms, 36 k-points, spin-polarised): 14 to 40 s each on 16 vCPUs, summing to 5.4 min."]}}